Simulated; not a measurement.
{"formula": "Ag3Mg2RuO6", "space_group": "C2/m", "property": "Bader charges", "method": {"name": "r²SCAN, with Bader's analysis of the density", "program": "our DFT code", "known_error": "In our tests on over 100 crystals, our DFT code's and VASP's mean charges of an element differed by 0.01 e in the median, and by about 0.3 e at most, in perchlorates, where our DFT code's match a calculation with all the electrons."}, "notes": ["A Bader charge is not an oxidation state: in a salt it's usually smaller, and in an alloy it also counts how the atoms share the space.", "Our own script averages the atoms' charges, and gives any maximum of the density on a bond between two like atoms of a non-metal or metalloid to those atoms.", "The remaining notes are on the crystal's structure and ground state.", "r²SCAN can choose the wrong magnetic order, or give one to a crystal that really has none."], "caution": "The crystal's structure or ground state is in some doubt; see the notes after the results.", "values": {"mean_charges_e": {"Ag": 0.62, "Mg": 1.75, "Ru": 2.08, "O": -1.24}, "mean_basin_volumes_Å3": {"Ag": 16.4, "Mg": 4.5, "Ru": 9.7, "O": 12.0}}, "structure": {"cell": {"a": 5.283, "b": 8.993, "c": 6.422, "beta": 113.26}, "sites": [["Ag", "2a", 0, 0, 0], ["Ag", "4g", 0, 0.3306, 0], ["Mg", "4h", 0, 0.3341, 0.5], ["Ru", "2c", 0, 0, 0.5], ["O", "4i", 0.4003, 0, 0.6832], ["O", "8j", 0.0752, 0.1587, 0.3218]], "relaxed_in": "r²SCAN", "starting_structure": "a calculated one from the Alexandria database"}, "ground_state": {"method": "r²SCAN", "program": "our DFT code", "energy_above_hull_meV_per_atom": 24, "magnetic_order": "antiferromagnetic"}, "notes_on_the_results": {"notes": ["The remaining notes are on the crystal's structure and ground state.", "Started from a learned potential's guess instead, DFT relaxes the crystal into another form, with space group C2/m and 12.48 Å³ per atom, which is 98 meV per atom lower, and which the energy above the hull doesn't count.", "Without a U, the gap in r²SCAN of a compound with moments on an open d shell can be several times too narrow.", "The ground state leaves out spin–orbit coupling, which is strong on Ru, and can change or remove the moments, and with them the order and any gap."]}, "run_times": {"this_property": ["Our DFT code, r²SCAN single point with Bader charges (24 atoms, 147 k-points, spin-polarised): 20 s on 16 vCPUs (AMD EPYC)."]}}